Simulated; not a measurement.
{"formula": "InF3", "space_group": "R-3c", "property": "the gap in a hybrid that is tuned to an exact condition in this crystal", "method": {"name": "an optimally tuned hybrid, starting from the crystal as relaxed in r²SCAN", "program": "Our DFT code; Quantum ESPRESSO 7.5 and the patched development version 8.0dev_s227 for the tuning; Wannier90 4.0.3", "run_in": "an optimally tuned hybrid with spin–orbit coupling", "in_general": "It is a PBE-based variant of Wing et al.'s hybrid (arXiv:2012.03278). Exact exchange has a share 1/ε∞ at long range. At short range it is tuned until removing an electron from a valence Wannier function costs its level's depth. Elements beyond Ni bring spin–orbit coupling. On 16 simple solids' measured cells, ours missed measured gaps by 0.13 eV on average, 0.4 at worst, allowing for omitted zero-point motion. Quantum ESPRESSO gives the energies, Wannier90 the function, pydefect the images' term and our DFT code the bands. Our own scripts find the share and the function's level and spread, and take spin–orbit coupling and off-mesh edges from a simpler hybrid.", "caveats": ["With r²SCAN's permittivity in place of a hybrid's, this version's gaps lay 0.1 eV under the published method's on average in 16 solids, and 0.3 eV under at most."]}, "notes": ["The crystal as relaxed in r²SCAN was calculated, with no atom moved, in a hybrid based on PBE whose share of exact exchange changes smoothly with the distance between electrons, from one value to another, and is half-way at 1.3 Å. That distance, set by a range parameter of 0.2 per bohr, is held fixed. Quantum ESPRESSO and Wannier90 tuned the share, and our DFT code gave the bands.", "The share at short range was tuned on a Wannier function of the topmost isolated valence bands (9 per formula unit), the one whose mean level was highest in a first trial. Its centre is at F, and its spread is 0.64 Å².", "This is the gap of a rigid lattice. Zero-point motion narrows MgO's by 0.5 eV and LiF's by 1.2 (Miglio et al., arXiv:2011.12765; Engel et al., arXiv:2205.04265)."], "structure": {"cell": {"a": 5.296, "c": 14.602}, "sites": [["In", "6b", 0, 0, 0], ["F", "18e", 0.3671, 0, 0.25]], "relaxed_in": "r²SCAN", "starting_structure": "a measured one from the Crystallography Open Database"}, "values": {"band_gap_by_the_optimally_tuned_hybrid_in_eV": 9.29, "excess_of_the_least_direct_gap_over_the_band_gap_by_the_optimally_tuned_hybrid_in_eV": 0.01, "tuned_share_of_exact_exchange_at_short_range_in_%": 40.9, "spread_of_the_Wannier_function_that_it's_tuned_on_in_Å²": 0.64}, "notes_on_the_results": {"notes": ["At long range the share is 44.9%, the inverse of the electronic permittivity, which by perturbation theory in r²SCAN is 2.23, the mean of the principal values 2.21, 2.21 and 2.26.", "In exact theory, taking an electron out of the highest filled level costs just that level's depth. A solid's bands are too spread out to show whether a hybrid obeys this, so it is asked of the function. In a cell of 48 atoms, with 1.04 eV added for the hole's periodic images, taking the electron out cost 0.18 eV more than the depth at a share of 38%, and 0.07 eV less than the depth at a share of 42%. A straight line through those gives the tuned share, 40.9%. An error of a tenth in the images' term would move that by 1.7 points.", "Band gap in the tuned hybrid, with spin–orbit coupling: 9.29 eV, indirect, from the zone-boundary point k = (0, 0.5, 1) to Γ. The least direct gap is 9.30 eV, at Γ. Without the coupling the band gap is the same. Here k is in the reciprocal axes of the conventional cell."]}, "run_times": {"this_calculation": ["Our DFT code, r²SCAN DFPT permittivity and Born charges with their ground state (8 atoms, 108 k-points): 36 s on 4 vCPUs (AMD EPYC).", "pydefect, image-charge correction: 2 s on 4 vCPUs (AMD EPYC).", "Our DFT code, PBE-based global hybrid single point with band energies (8 atoms, 50 k-points, bands at 3 k-points): 15 s on 16 vCPUs (Intel Xeon).", "Our DFT code, range-separated hybrid single point (8 atoms, 50 k-points): 23 s on 16 vCPUs (AMD EPYC).", "Our DFT code, r²SCAN+SOC single point with band energies (8 atoms, 4×4×4 k-mesh, with a search for the band edges over many further k-points): 14 s on 16 vCPUs (AMD EPYC).", "Our DFT code, PBE-based global hybrid+SOC single point with band energies (8 atoms, 50 k-points, bands at 1 k-point): 40 s on 16 vCPUs (AMD EPYC)."]}}